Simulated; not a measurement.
{"formula": "LaSnSbO6", "space_group": "P312", "property": "lattice thermal conductivity", "of": {"temperature_K": 300}, "method": {"name": "the phonons' Boltzmann equation with three-phonon, four-phonon and isotope scattering, and wave-like tunnelling between branches, on forces from r²SCAN", "program": "The DFT code, phono3py 4.13 and FourPhonon 1.3, with our own scripts for the force constants", "known_error": "In our test of r²SCAN near 300 K on 44 crystals that are bonded in three dimensions, it lay typically 13% above single crystals' measured values and 50% above polycrystals', and one in ten was off by a factor of 2."}, "notes": ["The crystal is taken as perfectly ordered, and any mixing of its elements on one kind of site, as in a solid solution, would usually lower the conductivity, and greatly if their masses differ widely.", "The conductivity is a mean over directions, for the perfect lattice as it is at 0 K, whether or not that survives to this temperature.", "The force constants were fitted to the forces in 158 randomly displaced supercells, with Born charges found by perturbation theory with r²SCAN.", "The strongest bonds set the cubic forces' share, which says little of a loosely held atom.", "The carriers' medians are weighted by the heat that each mode carries, and that of the free path needn't be the product of the other two. These medians follow whichever modes still carry the heat, so more scattering can raise them.", "Branches are counted from the lowest at each wavevector.", "The phonons' mesh has 1,331 wavevectors, and a listed mode's share of the heat is that of all its equivalent wavevectors together. The modes nearest Γ also stand for the longer waves that the mesh misses, so their shares, and those of the lowest frequencies, depend on the mesh.", "Tunnelling between branches is in the conductivity, and is left out of the shares of the heat and of the medians.", "Wavevectors q are in the reciprocal axes of the conventional cell.", "The values leave out spin–orbit coupling.", "The remaining notes are on the crystal's structure and ground state.", "The gap in r²SCAN is typically 20 to 30% too narrow, by our tests."], "caution": "Some of these results are doubtful; see the notes after them.", "values": {"conductivity_W_per_m_K": 8.4, "conductivity_by_axis_W_per_m_K": {"a": 9.4, "b": 9.4, "c": 6.4}, "isotopically_pure_conductivity_W_per_m_K": 8.4, "conductivity_in_100_nm_grains_W_per_m_K": 5.7, "conductivity_by_axis_within_one_100_nm_grain_W_per_m_K": {"a": 6.3, "b": 6.3, "c": 4.5}, "frequency_below_which_heat_is_carried_in_100_nm_grains_cm-1": {"50%": 80, "90%": 271}, "percent_of_heat_by_the_lowest_three_branches_in_100_nm_grains": 69, "lattice_thermal_diffusivity_mm2_per_s": 3.8, "isochoric_heat_capacity_MJ_per_m3_K": 2.21, "heat_carriers": {"median_free_path_nm": 32, "median_speed_km_per_s": 2.8, "median_lifetime_ps": 12, "percent_of_heat_capacity_that_carries_half_the_heat": 2.0}, "frequency_below_which_heat_is_carried_cm-1": {"50%": 69, "90%": 201}, "percent_of_heat_by_frequency_cm-1": {"0 to 50": 29, "50 to 100": 46, "100 to 150": 9, "150 to 200": 6, "200 to 250": 2, "250 to 300": 4, "over 300": 5}, "percent_of_heat_by_branch": {"1": 26, "2": 24, "3": 28, "4": 3, "5": 1, "6": 1, "7 to 27": 16}, "modes_that_carry_the_most_heat": [{"branch": 3, "at": "q = (1/11, 0, 0)", "equivalent_wavevectors": 6, "frequency_cm-1": 42, "speed_km_per_s": 6.4, "lifetime_ps": 43, "percent_of_heat": 5.7}, {"branch": 1, "at": "q = (1/11, 0, 1/11)", "equivalent_wavevectors": 12, "frequency_cm-1": 25, "speed_km_per_s": 3.2, "lifetime_ps": 71, "percent_of_heat": 3.9}, {"branch": 3, "at": "q = (1/11, 0, 1/11)", "equivalent_wavevectors": 12, "frequency_cm-1": 51, "speed_km_per_s": 5.9, "lifetime_ps": 18, "percent_of_heat": 3.3}, {"branch": 2, "at": "q = (1/11, 0, 1/11)", "equivalent_wavevectors": 12, "frequency_cm-1": 27, "speed_km_per_s": 3.5, "lifetime_ps": 37, "percent_of_heat": 2.5}, {"branch": 3, "at": "q = (0, 0, 1/11)", "equivalent_wavevectors": 2, "frequency_cm-1": 29, "speed_km_per_s": 4.9, "lifetime_ps": 88, "percent_of_heat": 2.2}, {"branch": 3, "at": "q = (1/11, 1/11, 0)", "equivalent_wavevectors": 6, "frequency_cm-1": 72, "speed_km_per_s": 6.1, "lifetime_ps": 22, "percent_of_heat": 2.0}, {"branch": 3, "at": "q = (2/11, 0, 1/11)", "equivalent_wavevectors": 12, "frequency_cm-1": 86, "speed_km_per_s": 5.3, "lifetime_ps": 13, "percent_of_heat": 1.5}, {"branch": 1, "at": "q = (1/11, 0, 0)", "equivalent_wavevectors": 6, "frequency_cm-1": 17, "speed_km_per_s": 2.5, "lifetime_ps": 74, "percent_of_heat": 1.5}], "heat_capacity_weighted_anharmonic_linewidth_percent_of_frequency": 1.0, "cubic_forces_at_classical_thermal_displacements_percent_of_harmonic": 14, "four_phonon_percent_of_heat_carrying_phonons_scattering": 4, "tunnelling_percent_of_conductivity": 2}, "structure": {"cell": {"a": 5.343, "c": 5.206}, "sites": [["La", "1a", 0, 0, 0], ["Sn", "1d", "1/3", "2/3", 0.5], ["Sb", "1f", "2/3", "1/3", 0.5], ["O", "6l", 0.3731, 0.0105, 0.2858]], "relaxed_in": "r²SCAN", "starting_structure": "a calculated one, made by putting other elements into a structure from the Materials Project or the Crystallography Open Database and relaxing it with the learned potential PET-OMat"}, "ground_state": {"method": "r²SCAN", "program": "dft", "energy_above_hull_meV_per_atom": 0, "magnetic_order": "none"}, "notes_on_the_results": {"notes": ["The conductivity would be 4% higher without four-phonon scattering, and 1% higher in the relaxation-time approximation.", "Our own correction for the longest sound waves, which phono3py's mesh samples poorly, gives 9% of the conductivity.", "The grains' walls are taken to scatter every phonon. The conductivity in grains includes 0.19 W/(m K) of tunnelling, which was calculated again with the walls' scattering added to the modes' widths. The values by axis within one grain include tunnelling.", "By the fitted force constants, the lowest optical mode at Γ is 123 cm⁻¹, moving the atoms mostly perpendicular to c, with 70% of its kinetic energy on La and 10% on O; and the lowest mode of the waves that double the cell, at L, is 35 cm⁻¹, moving the atoms mostly perpendicular to c, with 55% of its kinetic energy on La, 18% on Sn, 15% on Sb and 13% on O. Under 40 cm⁻¹ the fit can be off by tens of cm⁻¹, and can hide a weak instability. A mode can be low because its atoms are heavy, so these shares needn't show which atom is held most loosely.", "A separate calculation of its harmonic spectrum, by frozen waves, found no imaginary mode at its own wavevectors."]}, "run_times": {"this_property": ["Drawing of randomly displaced supercells: 2 s on 4 vCPUs (Intel Xeon).", "r²SCAN single point, 160 runs: from 9 s (27 atoms, 2×2×2 k-mesh) to 26 s (36 atoms, 12 k-points) on 4 vCPUs, summing to 46 min.", "r²SCAN single point, 2 runs (45 atoms, 12 k-points): 8 to 9 s each on 16 vCPUs (AMD EPYC).", "r²SCAN DFPT permittivity and Born charges with their ground state (9 atoms, 81 k-points, further k-points of its own for the field's response): 31 s on 4 vCPUs (Intel Xeon Platinum 8259CL).", "phono3py and FourPhonon, phonon Boltzmann transport with three-phonon scattering and randomly sampled four-phonon processes, after a fit of force constants to given forces (9 atoms, 1,331 three-phonon q-points): 6.0 min on 16 vCPUs (AMD EPYC).", "Together these used 4.8 vCPU-hours."]}}